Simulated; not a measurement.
{"formula": "RuHBr4", "space_group": "C2/c", "property": "orbital make-up of the electronic states", "method": {"name": "r²SCAN+rVV10, with Löwdin's projections of the states", "program": "our DFT code", "known_error": "In our tests on 61 crystals, our DFT code and VASP agreed within 0.05 eV on a centre and 1 point on a share nine times in ten, but another choice of orbitals often changes a share by 10 to 60% of itself, and typically moves a centre by 0.1 eV, or by 0.3 for an early metal's d and 0.7 for a metal's p."}, "notes": ["Our DFT code projects the states on free atoms' orbitals, made orthogonal by Löwdin's method, and our own script averages over energy, so counts and shares are approximate.", "A shell's centre is the mean energy of the middle 80% of its filled states, over all its element's atoms, and its marks are the means around their 10% and 90% points. Its count includes its share of the bonds, so a formally empty shell has one too.", "Energies are from the valence-band top, and states are counted down to −12 eV, or −17 for Br 4p. A shell may have gaps between its marks, so its centre is a mean and needn't be a level. Weight in a distant band can pull a mark far out, and the centre too.", "The shares of the highest filled and the lowest empty state are means over any states that are degenerate with them. Those within 0.3 eV can differ, since a flatter band nearby can outweigh that state.", "The rest of the states lies in shells that aren't named, such as most elements' outer s, or in no orbital, as between the atoms. Most metals' empty p shells aren't projected on, so their neighbours' counts and shares take in part of that weight.", "These states are calculated without spin–orbit coupling, which would split Br 4p.", "The remaining notes are on the crystal's structure and ground state.", "Without a U, the gap in r²SCAN+rVV10 of a compound with moments on an open d shell can be several times too narrow.", "r²SCAN+rVV10 can choose the wrong magnetic order, or give one to a crystal that really has none."], "caution": "The crystal's structure or ground state is in some doubt; see the notes after the results.", "structure": {"cell": {"a": 5.819, "b": 17.64, "c": 6.468, "beta": 93.21}, "sites": [["Ru", "4e", 0, 0.0508, 0.25], ["H", "4e", 0, 0.6496, 0.25], ["Br", "8f", 0.2361, 0.0476, 0.5886], ["Br", "8f", 0.2458, 0.1531, 0.1045]], "relaxed_in": "r²SCAN+rVV10", "starting_structure": "a calculated one from the Alexandria database"}, "values": {"filled_shells": {"Ru 4d": {"electrons_per_atom": 6.8, "centre_eV": -2.14, "lower_mark_eV": -4.7, "upper_mark_eV": -0.2}, "H 1s": {"electrons_per_atom": 0.6, "centre_eV": -6.27, "lower_mark_eV": -6.5, "upper_mark_eV": -4.1}, "Br 4p": {"electrons_per_atom": 5.2, "centre_eV": -3.05, "lower_mark_eV": -5.3, "upper_mark_eV": -1.2}}, "shares_within_0.3_eV_of_the_valence_band_top_percent": {"Ru 4d": 67, "Br 4p": 32, "the rest": 1}, "shares_within_0.3_eV_of_the_conduction_band_bottom_percent": {"Ru 4d": 74, "Br 4p": 24, "the rest": 1}, "shares_of_the_highest_filled_state_percent": {"Ru 4d": 63, "Br 4p": 36, "the rest": 1}, "shares_of_the_lowest_empty_state_percent": {"Ru 4d": 74, "Br 4p": 24, "the rest": 2}}, "ground_state": {"method": "r²SCAN+rVV10", "program": "our DFT code", "energy_above_hull_meV_per_atom": 46, "magnetic_order": "antiferromagnetic", "kind_of_order_is_decided_in_this_method": false}, "notes_on_the_results": {"notes": ["The remaining notes are on the crystal's structure and ground state.", "The magnetic order is undecided, since the lowest states are too close to rank with confidence.", "The gap depends on the order: in r²SCAN+rVV10 and on the same k-points, another state, with a net moment of 1.0 μB per formula unit, has a gap that is 0.15 eV narrower.", "The ground state leaves out spin–orbit coupling, which is strong on Ru, and can change or remove the moments, and with them the order and any gap."]}, "run_times": {"this_property": ["Our DFT code, r²SCAN+rVV10 single point with density of states (24 atoms, 60 k-points, 315-point k-mesh for the density of states, spin-polarised): 4.5 min on 16 vCPUs (Intel Xeon)."]}}